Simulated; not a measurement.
{"formula": "Pd3Pt2Ag", "space_group": "P4/mmm", "property": "surface energy and work function", "of": {"face": "(1 0 0)", "termination": "half a plane of Pt2Ag, with 3 Pd at 1.39 Å beneath it as cut"}, "method": {"name": "r²SCAN on a slab", "program": "dft", "known_error": "In our r²SCAN tests, work functions were 0.2 eV too low on average and up to 0.7 (37 faces of 16 crystals), and five elements' mean surface energies within 21% of measurement; compounds' are untested."}, "notes": ["The surface stress is rough: in our test on one face of a metal, it went from 0.8 to 1.9 N/m with the mesh and the thickness.", "The moments are sizes, for each element's outermost atoms, however deep those lie. Each is within a sphere whose radius is about 0.4 of its atom's shortest bond, so a change in that bond at the face changes the value by that alone.", "The cut leaves half of one plane on each side, and a face that ends in a whole plane can have very different values.", "The slab is bare and stoichiometric. A learned potential (PET-OMat) chose its cut and starting positions, from which r²SCAN relaxed it. A reconstruction may have been missed, and no other thickness was tried.", "The values leave out spin–orbit coupling."], "caution": "Some of these results are doubtful; see the notes after them.", "values": {"surface_energy_J_per_m2": 1.7, "work_function_eV": 4.84, "tensile_surface_stress_averaged_over_directions_N_per_m": 1.4, "outer_atoms_move_out_from_slab_middle_A": {"Pt": -0.31, "Ag": -0.05}, "moment_within_spheres_of_topmost_atoms_μB": {"Pd": 0.0}, "their_moment_within_spheres_in_the_crystal_μB": {"Pd": 0.21}}, "structure": {"cell": {"a": 2.774, "c": 11.987}, "sites": [["Pd", "1a", 0, 0, 0], ["Pd", "2g", 0, 0, 0.3276], ["Pt", "2h", 0.5, 0.5, 0.1632], ["Ag", "1d", 0.5, 0.5, 0.5]], "relaxed_in": "r²SCAN", "starting_structure": "a calculated one from the Alexandria database", "slab": {"atoms": 48, "thickness_A": 11.1, "surface_cell": {"a": 2.77, "b": 23.97, "gamma": 90.0}}}, "ground_state": {"method": "r²SCAN", "program": "dft", "energy_above_hull_meV_per_atom": 20, "magnetic_order": "ferromagnetic", "kind_of_order_is_decided_in_this_method": false}, "notes_on_the_results": {"notes": ["The slab loses the crystal's weak moments, of up to 0.34 μB, so its energy is counted from the crystal without them. A run can lose moments even where they would lower its energy, so a slab with moments may be lower.", "The cut breaks 24.1 Pd–Pt (2.77 to 2.78 Å), 12.0 Pd–Ag (2.85 Å), 9.0 Pd–Pd (2.77 Å), 6.0 Pt–Pt (2.77 Å) and 3.0 Ag–Ag (2.77 Å) bonds per nm², for the two new faces together.", "Another cut of this face gives 1.75 J/m², as the mean of its two sides.", "Another cut of this face gives 1.75 J/m².", "The remaining notes are on the crystal's structure and ground state.", "The magnetic order is undecided, since the lowest states are too close to rank with confidence. DFT often gives a metal weak moments that the real one lacks, so this one's may not be real.", "Spin–orbit coupling takes the ground state's largest spin moment from 0.42 to 0.13 μB."]}, "run_times": {"this_property": ["The learned potential PET-OMat, first guess at the structure, which DFT may not use (6 atoms): 9 s on 4 vCPUs (AMD EPYC).", "The learned potential PET-OMat, screening and relaxations of candidate slabs, 3 runs (at most 96 atoms): from 32 s (1 face) to 2.4 min (14 faces) on 16 vCPUs (AMD EPYC), summing to 3.7 min.", "r²SCAN relaxation in a fixed cell, 11 runs (spin-polarised, cell with vacuum): from 13 s (6 atoms, 169 k-points, 3 steps) to 8.7 min (48 atoms, 26 k-points, 5 steps) on 16 vCPUs, summing to 27 min.", "r²SCAN single point, 2 runs (6 atoms, 400 k-points, spin-polarised, cell with vacuum): 70 s to 1.7 min each on 4 vCPUs (Intel Xeon).", "r²SCAN single point, 10 runs: from 16 s (12 atoms, 1,440 k-points) to 6.0 min (48 atoms, 60 k-points, spin-polarised, cell with vacuum) on 16 vCPUs, summing to 20 min.", "Together these used 14 vCPU-hours.", "These runs were for 6 cuts of its faces together."]}}